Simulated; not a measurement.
{"formula": "FeAuAl2", "space_group": "P4/mmm", "property": "plasma frequency and Fermi velocity", "method": {"name": "r²SCAN", "program": "The DFT code and BoltzTraP2 26.3.1", "known_error": "In our tests on 28 metals, its plasma frequencies missed the measured ones by 13% in the median and were mostly too high, most of all in the magnets Fe and FeSn, at 1.7 and 2.6 times the measured."}, "notes": ["BoltzTraP2 interpolated the bands from 180 irreducible k-points. The sums over the Fermi surface are at 300 K, without spin–orbit coupling. The plasma frequency is Drude's, unscreened. All electrons are taken to have one mean free path λ, which isn't calculated. Correlations that make electrons heavier are left out.", "These are the figures of the magnetic order that is given, and can change much with that order.", "The remaining notes are on the crystal's structure and ground state.", "r²SCAN puts the magnetic metals Cr, Fe and Co too low in energy beside many of their compounds, so one that has been made can seem unstable, most of all where that element is among its competing phases.", "r²SCAN can give a metal moments that are too large, or that the real one lacks, and can choose the wrong order."], "structure": {"cell": {"a": 3.022, "c": 6.088}, "sites": [["Fe", "1a", 0, 0, 0], ["Au", "1b", 0, 0, 0.5], ["Al", "2h", 0.5, 0.5, 0.2173]], "relaxed_in": "r²SCAN", "starting_structure": "a calculated one from the Alexandria database"}, "values": {"plasma_frequency_eV": 4.97, "rms_fermi_velocity_1e5_m_per_s": 7.36, "resistivity_times_mean_free_path_1e-16_ohm_m2": 15.7, "lowest_plasma_frequency_eV": 3.85, "highest_plasma_frequency_eV": 5.44, "resistivity_times_mean_free_path_along_best_axis_1e-16_ohm_m2": 13.4, "resistivity_times_mean_free_path_along_worst_axis_1e-16_ohm_m2": 23.7}, "ground_state": {"method": "r²SCAN", "program": "dft", "energy_above_hull_meV_per_atom": 76, "magnetic_order": "antiferromagnetic"}, "notes_on_the_results": {"notes": ["The plasma frequency is 5.44 eV in the ab plane and 3.85 along c, with a root mean square of 4.97. On their own k-mesh, these sums have 0.24 states per eV and atom at the Fermi level.", "The resistivity times λ is 13.4 × 10⁻¹⁶ Ω m² in the ab plane and 23.7 along c, with a harmonic mean of 15.7."]}, "run_times": {"this_property": ["r²SCAN single point with band energies, 3 runs (8 atoms, 768 k-points, spin-polarised): from 8 s (bands at 75 k-points) to 13 s (bands at 320 k-points) on 16 vCPUs (AMD EPYC), summing to 31 s.", "BoltzTraP2, band interpolation and Boltzmann transport, 2 runs (8 atoms, 10 bands): 12 s (75 irreducible k-points) and 16 s (180 irreducible k-points) on 4 vCPUs (AMD EPYC).", "Together these used 10 vCPU-minutes."]}}